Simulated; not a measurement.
{"formula": "C16H19NO3S", "space_group": "P2_1", "property": "orbital make-up of the electronic states", "method": {"name": "r²SCAN+rVV10, with Löwdin's projections of the states", "program": "our DFT code", "known_error": "In our tests on 61 crystals, our DFT code and VASP agreed within 0.05 eV on a centre and 1 point on a share nine times in ten, but another choice of orbitals often changes a share by 10 to 60% of itself, and typically moves a centre by 0.1 eV, or by 0.3 for an early metal's d and 0.7 for a metal's p."}, "notes": ["Our DFT code projects the states on free atoms' orbitals, made orthogonal by Löwdin's method, and our own script averages over energy, so counts and shares are approximate.", "A shell's centre is the mean energy of the middle 80% of its filled states, over all its element's atoms, and its marks are the means around their 10% and 90% points. Its count includes its share of the bonds, so a formally empty shell has one too.", "Energies are from the valence-band top, and states are counted down to −12 eV. A shell may have gaps between its marks, so its centre is a mean and needn't be a level. Weight in a distant band can pull a mark far out, and the centre too.", "The shares of the highest filled and the lowest empty state are means over any states that are degenerate with them. Those within 0.3 eV can differ, since a flatter band nearby can outweigh that state.", "The rest of the states lies in shells that aren't named, such as most elements' outer s, or in no orbital, as between the atoms.", "The remaining notes are on the crystal's structure and ground state.", "In a crystal of molecules, the gap in r²SCAN+rVV10 was typically 35 to 45% narrower than by G₀W₀ in our tests."], "caution": "Some of these results are doubtful; see the notes after them.", "values": {"filled_shells": {"C 2p": {"electrons_per_atom": 2.9, "centre_eV": -4.84, "lower_mark_eV": -8.9, "upper_mark_eV": -1.5}, "H 1s": {"electrons_per_atom": 0.7, "centre_eV": -5.27, "lower_mark_eV": -9.4, "upper_mark_eV": -2.5}, "O 2p": {"electrons_per_atom": 4.7, "centre_eV": -3.49, "lower_mark_eV": -6.8, "upper_mark_eV": -1.0}, "N 2p": {"electrons_per_atom": 3.5, "centre_eV": -4.35, "lower_mark_eV": -10.0, "upper_mark_eV": -0.4}, "S 3p": {"electrons_per_atom": 1.5, "centre_eV": -7.31, "lower_mark_eV": -10.5, "upper_mark_eV": -4.2}}, "shares_within_0.3_eV_of_the_valence_band_top_percent": {"O 2p": 51, "C 2p": 28, "N 2p": 12, "H 1s": 5, "the rest": 4}, "shares_within_0.3_eV_of_the_conduction_band_bottom_percent": {"C 2p": 69, "O 2p": 19, "H 1s": 8, "the rest": 4}, "shares_of_the_highest_filled_state_percent": {"O 2p": 31, "N 2p": 29, "C 2p": 26, "H 1s": 8, "the rest": 4}, "shares_of_the_lowest_empty_state_percent": {"C 2p": 67, "O 2p": 20, "H 1s": 8, "the rest": 5}}, "structure": {"cell": {"a": 10.991, "b": 5.981, "c": 11.206, "beta": 107.25}, "sites": [["C", "2a", 0.0121, 0, 0.3101], ["C", "2a", 0.0091, 0.0586, 0.8441], ["C", "2a", 0.0522, 0.6178, 0.3899], ["C", "2a", 0.0561, 0.1185, 0.7329], ["C", "2a", 0.1036, 0.1123, 0.9685], ["C", "2a", 0.1085, 0.3581, 0.7435], ["C", "2a", 0.185, 0.3063, 0.9742], ["C", "2a", 0.1867, 0.4248, 0.8725], ["C", "2a", 0.2683, 0.6265, 0.8827], ["C", "2a", 0.3278, 0.8388, 0.4], ["C", "2a", 0.3437, 0.9835, 0.3085], ["C", "2a", 0.3808, 0.6246, 0.4138], ["C", "2a", 0.4148, 0.9142, 0.2315], ["C", "2a", 0.4509, 0.5584, 0.3355], ["C", "2a", 0.45, 0.1272, 0.8357], ["C", "2a", 0.4697, 0.7019, 0.244], ["H", "2a", 0.008, 0.6603, 0.6534], ["H", "2a", 0.0177, 0.3825, 0.1567], ["H", "2a", 0.0226, 0.5495, 0.4669], ["H", "2a", 0.062, 0.0266, 0.24], ["H", "2a", 0.0759, 0.6574, 0.1588], ["H", "2a", 0.1338, 0.5202, 0.3822], ["H", "2a", 0.1303, 0.0021, 0.726], ["H", "2a", 0.1672, 0.3769, 0.6802], ["H", "2a", 0.2106, 0.7707, 0.8405], ["H", "2a", 0.2441, 0.3558, 0.0665], ["H", "2a", 0.301, 0.1483, 0.2981], ["H", "2a", 0.3188, 0.6664, 0.9796], ["H", "2a", 0.3357, 0.6043, 0.8287], ["H", "2a", 0.3682, 0.513, 0.4855], ["H", "2a", 0.3509, 0.1075, 0.7787], ["H", "2a", 0.427, 1.0268, 0.1598], ["H", "2a", 0.4529, 0.2462, 0.9103], ["H", "2a", 0.4807, 0.9639, 0.8778], ["H", "2a", 0.4939, 0.3935, 0.3465], ["O", "2a", 0.1085, 0.0016, 0.062], ["O", "2a", 0.2346, 0.161, 0.5043], ["O", "2a", 0.2629, 0.7817, 0.6023], ["N", "2a", 0.0852, 0.857, 0.4136], ["S", "2a", 0.2308, 0.921, 0.4923]], "relaxed_in": "r²SCAN+rVV10", "starting_structure": "a measured one from the Crystallography Open Database"}, "ground_state": {"method": "r²SCAN+rVV10", "program": "our DFT code", "energy_above_hull_meV_per_atom": 184, "magnetic_order": "none"}, "notes_on_the_results": {"notes": ["What a shell has below the lowest energy that is counted, as in the 2s bands of N, O and F, is left out, so its count can be short. That limit may run through a band here, so the marks and centres of S 3p may depend on it.", "The remaining notes are on the crystal's structure and ground state.", "Its volume ends 6% smaller than in the measured structure from which it began. The calculation leaves out thermal and zero-point expansion."]}, "run_times": {"this_property": ["Our DFT code, r²SCAN+rVV10 single point with density of states (80 atoms, 45 k-points, 360-point k-mesh for the density of states): 9.2 min on 16 vCPUs (Intel Xeon)."]}}